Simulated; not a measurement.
{"formula": "NaLa2TaO6", "space_group": "P2_1/c", "property": "Seebeck coefficient against doping and temperature", "of": {"carriers": "electrons"}, "method": {"name": "Boltzmann equation at a constant relaxation time, on r²SCAN's bands with spin–orbit coupling", "program": "The DFT code and BoltzTraP2 26.3.1", "known_error": "In our only tests with gaps over 1 eV in r²SCAN, on three oxides and TiCoSb, whose gaps reach 2.2 eV, it fell short of all 14 measured coefficients, typically by a third. Our checks add no k-points between the lines that a note describes, so a value can occasionally be off by several times what they show, above all where many bands cross near an edge, as in a supercell."}, "notes": ["Each mass is that of one parabolic band with as many electrons and the same conductivity or Seebeck coefficient.", "The values without an axis are for grains of all orientations side by side. In so low a symmetry the axes are the conductivity's principal ones, which are found anew at each doping and temperature.", "While one sign of carrier conducts, the coefficient depends on how the relaxation time changes with energy, and not on its length. The second set of values has scattering in proportion to the density of states, which in doped crystals missed measurements by more, nearly always falling short, and sometimes had the wrong sign.", "Doping only moves the Fermi level in the static crystal's bands, which is crude at 10²¹ per cm³. Phonon drag and polarons are left out, and whether the crystal can be so doped or so heated isn't calculated.", "The remaining notes are on the crystal's structure and ground state.", "In a wide-gap oxide of Ti, V, Nb, Ta, Mo or W, the gap in r²SCAN is typically 0 to 15% below the measured edge of absorption, by our tests."], "caution": "Some of these results are doubtful; see the notes after them.", "structure": {"cell": {"a": 5.692, "b": 5.975, "c": 9.882, "beta": 124.32}, "sites": [["Na", "2a", 0, 0, 0], ["La", "4e", 0.2293, 0.0587, 0.7456], ["Ta", "2d", 0.5, 0, 0.5], ["O", "4e", 0.1634, 0.1753, 0.4489], ["O", "4e", 0.2615, 0.7226, 0.4304], ["O", "4e", 0.3884, 0.0521, 0.2718]], "relaxed_in": "r²SCAN", "starting_structure": "a calculated one from the Materials Project"}, "values": {"net_doping_per_cm3": [1e+18, 1e+19, 1e+20, 1e+21], "seebeck_coefficient_microvolt_per_K": {"300 K": [-684, -486, -293, -123], "600 K": [-766, -567, -369, -176], "900 K": [-796, -598, -400, -201]}, "seebeck_coefficient_with_scattering_by_density_of_states_microvolt_per_K": {"300 K": [-598, -400, -209, -69], "600 K": [-705, -507, -311, -127], "900 K": [-755, -557, -359, -166]}, "seebeck_coefficient_by_axis_microvolt_per_K": {"best conducting": {"300 K": [-688, -490, -297, -126], "600 K": [-764, -566, -368, -173], "900 K": [-792, -594, -395, -195]}, "second": {"300 K": [-689, -491, -296, -119], "600 K": [-769, -570, -373, -180], "900 K": [-802, -604, -406, -208]}, "third": {"300 K": [-645, -447, -255, -109], "600 K": [-763, -564, -368, -187], "900 K": [-808, -610, -412, -218]}}, "conductivity_over_relaxation_time_1e18_per_ohm_m_s": {"300 K": [0.0072, 0.072, 0.7, 5.7], "600 K": [0.0049, 0.049, 0.48, 4.2], "900 K": [0.0035, 0.035, 0.35, 3.1]}, "conductivity_over_relaxation_time_by_axis_1e18_per_ohm_m_s": {"best conducting": {"300 K": [0.014, 0.14, 1.3, 11], "600 K": [0.0093, 0.093, 0.92, 8.2], "900 K": [0.0066, 0.066, 0.65, 5.9]}, "second": {"300 K": [0.0058, 0.058, 0.57, 4.8], "600 K": [0.004, 0.04, 0.4, 3.5], "900 K": [0.0029, 0.029, 0.29, 2.7]}, "third": {"300 K": [0.0022, 0.022, 0.2, 1.3], "600 K": [0.0012, 0.012, 0.12, 1.0], "900 K": [0.00092, 0.0092, 0.091, 0.83]}}, "fermi_level_above_the_conduction_band_bottom_eV": {"300 K": [-0.14, -0.08, -0.02, 0.06], "600 K": [-0.35, -0.23, -0.11, 0.02], "900 K": [-0.58, -0.4, -0.22, -0.03]}, "conductivity_mass_in_electron_masses": {"300 K": [3.9, 3.9, 4.0, 4.9], "600 K": [5.8, 5.8, 5.9, 6.6], "900 K": [8.1, 8.1, 8.1, 9.0]}, "seebeck_mass_in_electron_masses": {"300 K": [4.4, 4.4, 4.5, 4.6], "600 K": [4.1, 4.1, 4.1, 3.9], "900 K": [3.5, 3.5, 3.5, 3.2]}, "highest_power_factor_over_relaxation_time_1e10_W_per_m_K2_s": {"300 K": 9.2, "600 K": 13, "900 K": 13}, "doping_at_that_power_factor_per_cm3": {"300 K": 6e+20, "600 K": 9e+20, "900 K": 1e+21}, "seebeck_coefficient_at_that_power_factor_microvolt_per_K": {"300 K": -160, "600 K": -185, "900 K": -201}, "gap_of_these_bands_eV": 4.53}, "ground_state": {"method": "r²SCAN", "program": "dft", "energy_above_hull_meV_per_atom": 0, "magnetic_order": "none"}, "notes_on_the_results": {"notes": ["The bands have a gap of 4.53 eV, against a gap of 4.54 eV without spin–orbit coupling. r²SCAN puts empty f bands too low and filled ones too high, so these results would be unreliable if the narrow f bands of La lay near a band edge, which this calculation doesn't tell.", "Within 0.3 eV of their bottom, the conduction bands have minima at Γ (one valley) and at the zone-boundary point k = (0.5, 0, 0) (one valley, 0.09 eV higher). Here k is in the reciprocal axes of the conventional cell. Valleys with a barrier of under 15 meV between them count as one. Where two bands cross, the interpolation can make the crossing look like a valley.", "The sums count the calculated bands' states within 1.2 eV of the band edges, with BoltzTraP2's limit on the Fermi function's argument (fd._FD_XMAX) set to 60. For the second set, our script finds the mean squared velocity at each energy in bins of 0.005 meV, on up to eight randomly shifted k-meshes.", "BoltzTraP2 interpolated the bands from 521 k-points that symmetry leaves distinct, and misses further points near the edges by about 1 meV. The crystal's lattice planes lie up to 8.2 Å apart, so each k-point near a band edge was put on a line of 12 across the zone, at right angles to those planes. As a check, the sums were repeated with lines of half as many, and with a Fourier series that is smoother from one line to the next, each time with other random shifts. That changes the given tables of Seebeck coefficients and conductivities by 2% or less, with a coefficient's size taken as at least 86 μV/K and at most 500.", "The highest power factor is sought among the dopings of 10¹⁷ to 10²¹ per cm³ that give the coefficient the carriers' own sign, and leave the Fermi level within 0.5 eV of the gap. At 900 K it is still rising at one of those limits."]}, "run_times": {"this_property": ["r²SCAN+SOC single point with band energies, 2 runs (20 atoms, 36 k-points): 28 s (bands at 48 k-points) and 81 s (bands at 170 k-points) on 16 vCPUs (AMD EPYC).", "r²SCAN+SOC single point with band energies, 2 runs (20 atoms, 36 k-points): 85 s (bands at 175 k-points) and 85 s (bands at 174 k-points) on 16 vCPUs (Intel Xeon).", "BoltzTraP2, band interpolation and Boltzmann transport, 3 runs (20 atoms, 30 bands): from 32 s (266 irreducible k-points) to 35 s (521 irreducible k-points) on 4 vCPUs (AMD EPYC), summing to 1.7 min.", "BoltzTraP2, band interpolation and search for valleys (20 atoms, 30 bands, 178 irreducible k-points): 2 s on 4 vCPUs (AMD EPYC).", "Together these used 81 vCPU-minutes."]}}